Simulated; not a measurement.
{"formula": "Tl2ICl", "space_group": "R3m", "property": "effective masses", "method": {"name": "r²SCAN+rVV10 without spin–orbit coupling or phonons, as the bare bands' conductivity masses, averaged over each edge's carriers at 300 K", "program": "The DFT code and BoltzTraP2 26.3.1", "known_error": "Without spin–orbit coupling, masses in compounds of Tl, Pb, Bi, Po or At can be far off, and in our tests on two lead chalcogenides were about four times the measured ones or more."}, "notes": ["A carrier's mass is the harmonic mean over directions.", "The distance to the next band is the least at one k-point, among the states within 0.1 eV of the edge.", "Spin–orbit coupling on its heavy atoms can change the masses markedly.", "Coordinates of k are in the reciprocal axes of the conventional cell.", "The remaining notes are on the crystal's structure and ground state.", "Without spin–orbit coupling, the gap in r²SCAN+rVV10 of a halide of Tl or Pb is typically about 10% too narrow.", "With spin–orbit coupling a gap in r²SCAN+rVV10 is usually too narrow, so it needn't be nearer the real one than the gap without."], "caution": "The crystal's structure or ground state is in some doubt; see the notes after the results.", "values": {"electron_mass_mₑ": 0.54, "electron_masses_by_direction_mₑ": {"in the ab plane": 0.5, "along c": 0.66}, "electron_density_of_states_mass_mₑ": 1.2, "effective_density_of_conduction_states_at_300_K_per_cm3": 3.1e+19, "conduction_bottom_at": "zone-boundary point k = (0.5, 0, 0.5)", "distance_to_the_next_conduction_band_eV": 1.38, "hole_mass_mₑ": 0.42, "hole_masses_by_direction_mₑ": {"in the ab plane": 0.47, "along c": 0.35}, "hole_density_of_states_mass_mₑ": 0.41, "effective_density_of_valence_states_at_300_K_per_cm3": 6.5e+18, "valence_top_at": "Γ", "distance_to_the_next_valence_band_eV": 0.86}, "structure": {"cell": {"a": 4.551, "c": 24.501}, "sites": [["Tl", "3a", 0, 0, 0], ["Tl", "3a", 0, 0, 0.1849], ["I", "3a", 0, 0, 0.4253], ["Cl", "3a", 0, 0, 0.5934]], "relaxed_in": "r²SCAN+rVV10", "starting_structure": "a calculated one from the Alexandria database"}, "ground_state": {"method": "r²SCAN+rVV10", "program": "dft", "energy_above_hull_meV_per_atom": 46, "magnetic_order": "none"}, "notes_on_the_results": {"notes": ["The remaining notes are on the crystal's structure and ground state.", "Another structure of this formula, one from Alexandria in space group R-3m, lies 14 meV per atom below the crystal."]}, "run_times": {"this_property": ["r²SCAN+rVV10 single point with band energies, 4 runs (4 atoms, 64 k-points): from 7 s (bands at 24 k-points) to 25 s (bands at 226 k-points) on 4 vCPUs (Intel Xeon), summing to 64 s.", "r²SCAN+rVV10 single point with band energies, 2 runs (4 atoms, 64 k-points, bands at 320 k-points): 10 to 16 s each on 16 vCPUs (Intel Xeon).", "BoltzTraP2, band interpolation and Boltzmann transport (4 atoms, 2 bands, 438 irreducible k-points): 22 s on 4 vCPUs (AMD EPYC).", "Together these used 13 vCPU-minutes."]}}